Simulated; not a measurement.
{"formula": "ZrAu6Al", "space_group": "C2/m", "property": "orbital make-up of the electronic states", "method": {"name": "r²SCAN, with Löwdin's projections of the states", "program": "our DFT code", "known_error": "In our tests on 61 crystals, our DFT code and VASP agreed within 0.05 eV on a centre and 1 point on a share nine times in ten, but another choice of orbitals often changes a share by 10 to 60% of itself, and typically moves a centre by 0.1 eV, or by 0.3 for an early metal's d and 0.7 for a metal's p."}, "notes": ["Our DFT code projects the states on free atoms' orbitals, made orthogonal by Löwdin's method, and our own script averages over energy, so counts and shares are approximate.", "A shell's centre is the mean energy of the middle 80% of its filled states, over all its element's atoms, and its marks are the means around their 10% and 90% points. Its count includes its share of the bonds, so a formally empty shell has one too.", "Energies are from the Fermi level, and states are counted down to −12 eV, or −17 for Zr 4d and Al 3p. A shell may have gaps between its marks, so its centre is a mean and needn't be a level. Weight in a distant band can pull a mark far out, and the centre too.", "Densities of states are of both spins, and are converged to about 5%, except beside narrow peaks and in dips. Those at the Fermi level are averaged over about 0.1 eV, so beside a steep edge they take in its tail.", "The rest of the states lies in shells that aren't named, such as most elements' outer s, or in no orbital, as between the atoms. Most metals' empty p shells aren't projected on, so their neighbours' counts and shares take in part of that weight.", "These states are calculated without spin–orbit coupling, which would split Au 5d."], "values": {"filled_shells": {"Zr 4d": {"electrons_per_atom": 3.1, "centre_eV": -3.17, "lower_mark_eV": -6.9, "upper_mark_eV": -0.4}, "Au 5d": {"electrons_per_atom": 9.6, "centre_eV": -5.09, "lower_mark_eV": -6.9, "upper_mark_eV": -3.2}, "Al 3p": {"electrons_per_atom": 2.6, "centre_eV": -4.32, "lower_mark_eV": -7.9, "upper_mark_eV": -0.7}}, "states_at_the_fermi_level_per_eV_per_atom": 0.25, "mean_states_per_eV_per_atom_in_ranges_from_the_fermi_level": {"−1.5 to 0 eV": 0.36, "−0.3 to 0 eV": 0.25, "0 to 0.3 eV": 0.26, "0 to 1.5 eV": 0.45}, "shares_at_the_fermi_level_percent": {"Zr 4d": 37, "Au 5d": 20, "Al 3p": 12, "the rest": 31}, "states_at_the_fermi_level_per_eV_per_atom_of_its_element": {"Zr 4d": 0.74, "Au 5d": 0.065, "Al 3p": 0.25}}, "structure": {"cell": {"a": 9.092, "b": 4.325, "c": 7.906, "beta": 115.53}, "sites": [["Zr", "2a", 0, 0, 0], ["Au", "4i", 0.2333, 0, 0.3785], ["Au", "4i", 0.2519, 0, 0.8646], ["Au", "4i", 0.4878, 0, 0.2557], ["Al", "2c", 0, 0, 0.5]], "relaxed_in": "r²SCAN", "starting_structure": "a calculated one from the Alexandria database"}, "ground_state": {"method": "r²SCAN", "program": "our DFT code", "energy_above_hull_meV_per_atom": 57, "magnetic_order": "none"}, "notes_on_the_results": {"notes": ["Within 1.5 eV of the Fermi level the density of states, per eV and atom and averaged over about 0.1 eV, is highest (0.81) at the upper end of that range. Within 1.5 eV of the Fermi level it is lowest (0.24) at −0.10 eV."]}, "run_times": {"this_property": ["Our DFT code, r²SCAN single point with density of states (8 atoms, 10×10×10 k-mesh, 18×18×18 k-mesh for the density of states): 64 s on 16 vCPUs (AMD EPYC)."]}}